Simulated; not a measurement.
{"formula": "MgZr4O9", "space_group": "C2/m", "property": "large polarons", "method": {"name": "r²SCAN, by Fröhlich's model and Feynman's solution of it, from the band masses, the Born charges and the vibrations at Γ", "program": "dft", "known_error": "In our tests on six simple semiconductors and halides, the electrons' coupling lay within 20% of the value that follows from measurements in five (listed by Devreese, arXiv:cond-mat/0004497) and was half of it in CuCl (whose measured phonon we took from memory), and holes, edges of d or f bands and compounds of Pb, Bi or Po weren't tested."}, "notes": ["Masses are in electron masses, at the polar phonons' energy from each band edge, and α is the Fröhlich coupling. The model leaves out short-range forces, which can trap a carrier whatever its α.", "Here k is in the reciprocal vectors of the cell that is given.", "The remaining notes are on the crystal's structure and ground state.", "The gap in r²SCAN is typically 20 to 30% too narrow, by our tests."], "values": {"electron_frohlich_coupling": 4.14, "electron_polaron_binding_meV": 347, "electron_polaron_mass_m_e": null, "hole_frohlich_coupling": 6.38, "hole_polaron_binding_meV": null, "hole_polaron_mass_m_e": null, "mean_longitudinal_polar_phonon_meV": 79}, "structure": {"cell": {"a": 32.286, "b": 3.423, "c": 5.978, "beta": 91.38}, "sites": [["Mg", "2a", 0, 0, 0], ["Mg", "2d", 0, 0.5, 0.5], ["Zr", "4i", 0.0793, 0, 0.679], ["Zr", "4i", 0.1874, 0, 0.3978], ["Zr", "4i", 0.2937, 0, 0.1156], ["Zr", "4i", 0.4003, 0, 0.8212], ["O", "4i", 0.0169, 0, 0.7016], ["O", "4i", 0.0653, 0, 0.0602], ["O", "4i", 0.1226, 0, 0.3966], ["O", "4i", 0.179, 0, 0.7609], ["O", "4i", 0.2289, 0, 0.1201], ["O", "4i", 0.2857, 0, 0.4776], ["O", "4i", 0.3349, 0, 0.8364], ["O", "4i", 0.3946, 0, 0.1773], ["O", "4i", 0.4391, 0, 0.5491]], "relaxed_in": "r²SCAN", "starting_structure": "a calculated one from the Alexandria database"}, "ground_state": {"method": "r²SCAN", "program": "dft", "energy_above_hull_meV_per_atom": 64, "magnetic_order": "none"}, "notes_on_the_results": {"notes": ["ε∞ is 4.47 and ε₀ is 17.8, and 1/ε∞ − 1/ε₀, as a mean over directions, is 0.166. The longitudinal polar modes that screen most lie between 54 and 96 meV.", "Electrons, at the zone-boundary point k = (1, 0, −0.5): the conductivity mass is 3.0, and α uses ⟨√m⟩² = 3.6. Summed over the polar modes, α is 4.14, and with a mean phonon of 79 meV the length √(ħ/2mω) is 3.7 Å. The polaron is bound by 347 meV, and its mass is 14. With the band's anisotropy, the coupling adds to the polaron's mass, to first order, as α = 5.82 would in a round band. By direction and band, the masses run from about 1.3 to 90 or more, so one mass stands for them only roughly. The polaron's mass counts as no value, since at so strong a coupling it rises steeply with any error in α, and the carrier may trap itself. Another valley at Γ, 0.09 eV further from the gap, is left out.", "Holes, at the zone-boundary point k = (1, 0, 0): the conductivity mass is 9.7, and α uses ⟨√m⟩² = 8.4. Summed over the polar modes, α is 6.38, and with a mean phonon of 79 meV the length √(ħ/2mω) is 2.4 Å. The polaron is bound by 571 meV, and its mass is 130. With the band's anisotropy, the coupling adds to the polaron's mass, to first order, as α = 7.78 would in a round band. By direction and band, the masses run from about 4.5 to 81 or more, so one mass stands for them only roughly. The polaron's binding and mass count as no value, since so strongly coupled a carrier may well trap itself and hop, which a large polaron's model doesn't describe. Many carriers would lie further from the edge than the band was followed, so the conductivity mass and the polaron's mass are rough. Another valley at a point near k = (0.03, 0.44, −0.5), 0.09 eV further from the gap, is left out.", "Each band within 0.12 eV of an edge is calculated out to 0.4 Å⁻¹ from it, and interpolated smoothly between the calculated directions. The conductivity mass is from the carriers' mean squared speed in those bands, by Boltzmann's weights. Their kT is set to two fifths of the phonons' energy, so that a parabolic band's current would be carried at that energy.", "For the coupling and the range of masses, a band is taken as a parabola in each direction, which understates α and the polaron's mass where it flattens further out. Where it doesn't reach the phonons' energy, the parabola is fitted where it comes nearest to that, and is rough. In the coupling, a split-off band counts by its Boltzmann factor at 300 K, or is left out if it's over 0.04 eV away and flat in some direction. A polaron's mass is the conductivity mass times the factor that Feynman's whole solution gives for the ellipsoid that best fits its band."]}, "run_times": {"this_property": ["r²SCAN DFPT Γ-point phonons, permittivity and Born charges with their ground state (28 atoms, 49 k-points, further k-points of its own for the field's response): 2.0 min on 16 vCPUs (AMD EPYC).", "r²SCAN single point with band energies, 7 runs (28 atoms, 49 k-points): from 6 s (bands at 5 k-points) to 16 s (bands at 105 k-points) on 16 vCPUs, summing to 76 s.", "r²SCAN single point with band energies (28 atoms, 49 k-points, bands at 169 k-points): 3.4 min on 4 vCPUs (Intel Xeon).", "Together these used 65 vCPU-minutes."]}}